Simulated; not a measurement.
{"material": "amorphous SiO₂/largely crystalline HfO₂ with an oxide layer of 75% P and 25% Y", "family": "dipole layers between amorphous silica and largely crystalline hafnia", "design": {"dopant": "P", "codopant": "Y", "share": 25}, "added_cations_1e14_per_cm2": {"P": 5.44, "Y": 1.81}, "method": "Learned potentials made this structure. NEP89 quenched the two films, and PET-MAD relaxed them, and then, with every mass set to 25 u, melted the middle of the stack at 5000 K, held it at 3200 K for 4.5 ps, cooled it to 1400 K in 9 ps and then to 100 K, and relaxed it. r²SCAN at 500 eV (PAW, Γ point, dipole correction) then relaxed it for up to 12 steps, towards 0.12 eV/Å. Atoms tagged 0 stayed where the potentials put them, and those tagged 2 moved as one body. The undoped stacks' and crystalline oxides' values were calculated beforehand in the DFT code, with the same PAW files. A threshold shift is the vacuum step of a blank, which is the same stack with a layer of HfO₂, less this stack's. Each film's order is measured by the strongest Bragg peak of its outermost 12 cations, which is 1 in a perfect crystal. With only that many atoms, even a glass has a sizeable peak by chance. They are mostly atoms that are held during the melt, so either film can be less ordered nearer the layer. A cell counts only if a chain of bonds to oxygen joins the silica to the hafnia. By our own rule, a bond is within 1.25 times the sum of two covalent radii, or 3.1 Å for Ag, Cd, Hg, Tl, Pb, Bi and Po. This test wasn't applied to the blank's cells, or to those of the check against measurements. In trials with P alone, no chain of bonds joined the silica to the hafnia in 3 of 16 cells. The shift of such a cell is that of two separate faces with the oxide between them, and not of a bonded gate stack.", "check_against_measurements": "This method missed its check: for six elements, differences between mean shifts were 0.32 V off, where 0.25 was allowed and predicting no change gives 0.44. That supports a large change's direction, and not its size. The other quantities are unchecked. No measured shift was compared for P. Measured with Y alone, in other stacks: −0.14 V for 0.1 nm of its oxide, and −0.22 V for 0.7 nm (Zheng et al., IEEE Transactions on Electron Devices, 2022).", "limits": "There is no silicon channel, gate metal or fixed charge, and the layer was put at the interface by hand. The potentials have no explicit long-range electrostatics. PET-MAD's energies favour large dipoles more than r²SCAN's do, so it probably exaggerates differences between layers. The slab's free faces can set its gap. The melt's height is fixed by an assumed volume for each oxide, which the added thickness mostly repeats.", "zero_of_the_shifts": "The blank only adds HfO₂ to HfO₂, which should shift nothing, yet its vacuum step lies 0.26 ± 0.05 V from that of the stack with no layer, for an unknown cause. So the zero of these shifts is unsure by about that much, and those from the blank were mostly more negative than the measured ones.", "threshold_shift_of_all_cells_V": {"mean": -0.42, "standard_error": 0.111, "cells": 114, "mean_from_the_stack_with_no_layer": -0.139}, "r2SCAN": {"vacuum_step_hafnia_less_silica_eV": 0.099, "slab_gap_eV": 4.074, "highest_filled_state_shares": {"O": 0.94, "Si": 0.0, "Hf": 0.06, "P": 0.01, "Y": 0.0}, "lowest_empty_state_shares": {"O": 0.73, "Si": 0.25, "Hf": 0.0, "P": 0.01, "Y": 0.0}, "threshold_shift_V": -1.716, "largest_force_left_eV_per_angstrom": 0.239, "dopants": {"P": {"effective_coordination_number": 3.93, "oxygen_bond_angstrom": 1.54, "share_of_its_oxygens_on_Si": 0.21, "share_of_its_oxygens_on_Hf": 0.62}, "Y": {"effective_coordination_number": 4.54, "oxygen_bond_angstrom": 2.2, "share_of_its_oxygens_on_Si": 0.3, "share_of_its_oxygens_on_Hf": 0.3}}, "strongest_Bragg_peak_of_the_outermost": {"Hf": 1.0, "Si": 0.66}, "fewest_bonds_to_cut_to_part_the_films": 6, "Si_O_Si_bridges": 44, "oxygens_on_one_Si": 8, "O_O_bonds": 0}, "structure_from_the_learned_potentials": {"cell_angstrom": [10.5, 10.5, 30.0], "elements": "O O O O Si O Si O O O O O Si O O Si Si Si O Si Si O O O Si O Si O O Si O O O Si O O O O O Si Si O O Si O O O O O Si Si O O O O O O Si Si O Si O O O Si Si O O Si O O Si O O Hf Hf O O O O O O O O O Hf Hf O Hf O Hf Hf Hf Hf O O Hf O Hf O O O O O O O O Hf Hf O Hf Hf Hf O O O Hf O O O O O O Hf O Hf O O O O O O Hf Hf O O O Hf O O O O Hf Hf O O O O O O O O O O O P O P O O O O O P P P Y P Y O", "tags": "10110000110111101011100100001110110111110001000101110100000011100101001011211212112221121211122221221211121222221122222121121111121221211112221211111111111111111111111111", "positions_angstrom": [[2.846, 8.9, 13.679], [8.443, 6.073, 7.827], [4.569, 5.9, 10.663], [5.431, 8.935, 14.736], [9.724, 2.888, 8.309], [2.887, 0.908, 8.013], [4.263, 3.494, 6.981], [10.034, 6.24, 5.818], [0.785, 8.896, 10.162], [3.006, 3.856, 12.889], [4.219, 4.968, 6.314], [10.003, 6.602, 10.235], [3.436, 1.875, 9.329], [4.202, 8.389, 9.962], [0.852, 7.556, 12.402], [7.697, 0.242, 5.838], [2.1, 2.911, 12.037], [8.454, 5.959, 6.194], [7.168, 1.145, 11.24], [7.165, 4.365, 11.211], [5.534, 8.92, 10.748], [3.634, 6.554, 8.176], [2.22, 6.694, 6.012], [0.482, 3.407, 12.047], [1.938, 1.7, 6.927], [7.77, 4.581, 5.604], [6.352, 8.117, 6.098], [4.83, 7.526, 5.954], [7.753, 5.319, 10.082], [5.735, 1.932, 11.264], [8.357, 3.385, 11.708], [3.028, 2.708, 6.225], [8.91, 8.876, 9.031], [9.1, 5.659, 9.259], [8.655, 2.882, 7.121], [9.146, 1.95, 9.537], [4.979, 9.558, 12.164], [6.48, 5.241, 12.387], [2.397, 2.327, 10.552], [8.57, 1.912, 11.04], [7.491, 9.409, 8.481], [9.236, 10.458, 5.395], [0.541, 7.594, 7.912], [1.513, 7.923, 13.85], [6.641, 9.567, 5.366], [3.904, 3.24, 8.573], [10.012, 4.357, 8.943], [6.51, 9.724, 9.749], [6.643, 8.289, 7.681], [3.635, 6.874, 9.744], [5.503, 6.429, 11.89], [1.957, 6.608, 14.603], [7.672, 0.173, 7.473], [0.24, 8.656, 14.581], [0.144, 10.117, 7.68], [0.609, 8.67, 5.511], [5.844, 3.1, 6.81], [0.024, 8.908, 8.76], [0.727, 7.261, 6.312], [7.322, 1.73, 5.286], [0.814, 7.378, 10.824], [6.029, 3.381, 10.6], [2.145, 6.642, 10.309], [1.306, 0.767, 5.755], [0.179, 10.134, 6.049], [4.46, 8.681, 13.482], [0.671, 2.4, 7.728], [6.394, 7.635, 11.276], [3.73, 6.478, 6.578], [7.495, 7.1, 5.552], [4.642, 1.242, 10.258], [7.357, 3.101, 6.193], [7.839, 7.01, 19.824], [2.45, 6.712, 18.589], [7.436, 7.039, 24.286], [0.863, 3.679, 20.525], [1.656, 3.872, 16.019], [8.584, 1.789, 24.714], [2.562, 1.412, 19.891], [8.91, 3.54, 22.901], [7.659, 3.679, 16.246], [2.29, 8.748, 20.482], [3.334, 5.285, 24.711], [0.937, 3.536, 22.708], [0.898, 8.788, 24.666], [1.124, 10.312, 20.598], [8.95, 1.45, 19.467], [8.586, 8.787, 24.714], [9.024, 5.364, 19.146], [6.185, 3.541, 22.701], [5.966, 8.158, 16.51], [5.867, 3.443, 20.472], [1.251, 7.035, 20.461], [7.437, 3.539, 24.287], [3.34, 8.792, 24.71], [6.144, 8.79, 24.655], [4.776, 8.791, 23.18], [1.423, 3.657, 18.508], [10.028, 8.789, 23.191], [3.339, 1.789, 24.71], [10.244, 7.026, 19.047], [3.656, 3.539, 22.893], [10.316, 10.41, 19.037], [1.165, 10.207, 16.225], [6.525, 6.312, 16.268], [3.66, 7.04, 22.901], [4.924, 1.794, 21.185], [4.776, 1.791, 23.18], [7.44, 0.038, 24.287], [0.895, 1.79, 24.668], [10.027, 1.79, 23.193], [2.189, 3.538, 24.29], [6.085, 0.175, 20.579], [4.002, 5.386, 17.002], [8.909, 7.042, 22.895], [6.139, 5.29, 24.658], [2.189, 7.039, 24.291], [6.186, 7.038, 22.699], [0.938, 7.042, 22.707], [7.291, 2.021, 20.467], [3.659, 0.042, 22.894], [5.202, 5.275, 21.08], [7.913, 10.102, 20.03], [2.194, 0.039, 24.292], [10.256, 8.759, 21.045], [6.008, 7.026, 20.524], [9.509, 3.427, 19.445], [4.78, 0.432, 19.017], [6.937, 4.547, 18.898], [0.892, 5.293, 24.659], [8.07, 1.308, 17.718], [8.582, 5.292, 24.71], [4.773, 5.289, 23.182], [6.146, 4.559, 16.983], [6.143, 1.792, 24.654], [5.294, 8.817, 21.01], [10.035, 5.277, 20.971], [8.474, 1.894, 15.941], [5.026, 6.771, 18.775], [8.912, 0.039, 22.901], [0.938, 0.038, 22.711], [6.187, 0.038, 22.701], [9.012, 8.722, 18.906], [10.023, 5.292, 23.186], [5.346, 2.218, 12.83], [10.474, 1.707, 21.044], [3.182, 1.529, 17.463], [9.832, 8.627, 16.955], [6.639, 1.549, 14.875], [9.31, 0.03, 15.389], [2.062, 5.218, 20.783], [3.99, 7.888, 16.92], [4.06, 1.35, 14.737], [1.48, 1.633, 13.134], [4.522, 2.945, 18.975], [3.731, 1.57, 18.872], [7.276, 8.781, 17.77], [0.003, 2.202, 12.946], [4.604, 7.028, 13.116], [9.703, 1.225, 12.031], [10.108, 4.925, 17.328], [5.122, 3.573, 15.081], [9.82, 2.514, 14.219], [10.36, 9.512, 15.851], [0.615, 3.78, 17.209], [5.309, 2.147, 14.432], [2.062, 1.521, 15.706], [3.751, 6.684, 17.873], [3.174, 4.98, 14.827], [10.438, 2.42, 16.843]]}, "structure_after_r2SCAN": {"cell_angstrom": [10.5, 10.5, 30.0], "elements": "O O O O Si O Si O O O O O Si O O Si Si Si O Si Si O O O Si O Si O O Si O O O Si O O O O O Si Si O O Si O O O O O Si Si O O O O O O Si Si O Si O O O Si Si O O Si O O Si O O Hf Hf O O O O O O O O O Hf Hf O Hf O Hf Hf Hf Hf O O Hf O Hf O O O O O O O O Hf Hf O Hf Hf Hf O O O Hf O O O O O O Hf O Hf O O O O O O Hf Hf O O O Hf O O O O Hf Hf O O O O O O O O O O O P O P O O O O O P P P Y P Y O", "tags": "10110000110111101011100100001110110111110001000101110100000011100101001011211212112221121211122221221211121222221122222121121111121221211112221211111111111111111111111111", "positions_angstrom": [[2.91, 8.756, 13.72], [8.443, 6.073, 7.827], [4.57, 5.83, 10.636], [5.538, 8.804, 14.763], [9.724, 2.888, 8.309], [2.887, 0.908, 8.013], [4.263, 3.494, 6.981], [10.034, 6.24, 5.818], [0.81, 8.875, 10.144], [3.156, 3.745, 12.601], [4.219, 4.968, 6.314], [9.998, 6.612, 10.211], [3.463, 1.836, 9.275], [4.203, 8.334, 10.004], [0.965, 7.472, 12.329], [7.697, 0.242, 5.838], [2.136, 2.818, 11.894], [8.454, 5.959, 6.194], [7.23, 1.057, 11.113], [7.187, 4.291, 11.145], [5.559, 8.838, 10.772], [3.634, 6.554, 8.176], [2.22, 6.694, 6.012], [0.543, 3.37, 11.91], [1.938, 1.7, 6.927], [7.77, 4.581, 5.604], [6.352, 8.117, 6.098], [4.83, 7.526, 5.954], [7.767, 5.312, 10.078], [5.812, 1.86, 11.092], [8.384, 3.318, 11.638], [3.028, 2.708, 6.225], [8.912, 8.885, 9.028], [9.102, 5.657, 9.256], [8.655, 2.882, 7.121], [9.185, 1.9, 9.48], [5.039, 9.458, 12.2], [6.46, 5.108, 12.332], [2.369, 2.173, 10.44], [8.61, 1.85, 10.974], [7.491, 9.409, 8.481], [9.236, 10.458, 5.395], [0.541, 7.594, 7.912], [1.623, 7.697, 13.796], [6.641, 9.567, 5.366], [3.904, 3.24, 8.573], [10.012, 4.357, 8.943], [6.499, 9.658, 9.749], [6.643, 8.289, 7.681], [3.644, 6.828, 9.746], [5.526, 6.338, 11.858], [2.065, 6.326, 14.416], [7.672, 0.173, 7.473], [0.285, 8.29, 14.517], [0.144, 10.117, 7.68], [0.609, 8.67, 5.511], [5.844, 3.1, 6.81], [0.024, 8.908, 8.76], [0.727, 7.261, 6.312], [7.322, 1.73, 5.286], [0.845, 7.341, 10.77], [6.126, 3.302, 10.419], [2.135, 6.57, 10.219], [1.306, 0.767, 5.755], [0.179, 10.134, 6.049], [4.543, 8.572, 13.53], [0.671, 2.4, 7.728], [6.423, 7.534, 11.235], [3.73, 6.478, 6.578], [7.495, 7.1, 5.552], [4.692, 1.18, 10.13], [7.357, 3.101, 6.193], [8.136, 6.644, 19.576], [2.509, 6.358, 18.159], [7.7, 6.732, 23.801], [1.127, 3.397, 20.075], [1.765, 3.45, 15.563], [8.848, 1.482, 24.228], [2.848, 1.088, 19.409], [9.174, 3.233, 22.416], [7.78, 3.411, 15.944], [2.512, 8.425, 20.007], [3.598, 4.978, 24.226], [1.2, 3.229, 22.223], [1.161, 8.481, 24.181], [1.42, 10.034, 20.12], [9.233, 1.178, 19.026], [8.849, 8.48, 24.229], [9.247, 5.086, 18.71], [6.449, 3.234, 22.216], [6.005, 7.872, 16.518], [6.099, 3.142, 20.043], [1.447, 6.72, 20.019], [7.7, 3.232, 23.802], [3.604, 8.486, 24.225], [6.408, 8.483, 24.17], [5.04, 8.484, 22.695], [1.654, 3.351, 18.053], [10.292, 8.482, 22.706], [3.603, 1.482, 24.224], [10.437, 6.748, 18.559], [3.919, 3.232, 22.408], [10.563, 10.103, 18.631], [1.23, 9.805, 16.166], [6.658, 6.098, 16.054], [3.924, 6.733, 22.416], [5.178, 1.454, 20.684], [5.039, 1.484, 22.695], [7.703, -0.269, 23.802], [1.159, 1.484, 24.183], [10.291, 1.483, 22.708], [2.453, 3.231, 23.805], [6.358, -0.155, 20.07], [4.116, 5.017, 16.694], [9.172, 6.735, 22.41], [6.403, 4.983, 24.173], [2.453, 6.732, 23.806], [6.45, 6.731, 22.214], [1.202, 6.735, 22.222], [7.521, 1.766, 19.923], [3.923, -0.265, 22.408], [5.43, 5.007, 20.587], [8.284, 9.916, 19.809], [2.458, -0.268, 23.807], [10.484, 8.432, 20.563], [6.244, 6.758, 20.028], [9.735, 3.165, 19.031], [5.053, 0.126, 18.478], [7.134, 4.341, 18.518], [1.155, 4.986, 24.174], [8.214, 0.888, 17.332], [8.846, 4.985, 24.225], [5.037, 4.982, 22.697], [6.267, 4.29, 16.682], [6.407, 1.485, 24.169], [5.523, 8.53, 20.555], [10.329, 5.02, 20.497], [8.542, 1.624, 15.621], [5.089, 6.604, 18.305], [9.176, -0.268, 22.416], [1.202, -0.269, 22.226], [6.451, -0.269, 22.216], [9.201, 8.428, 18.724], [10.287, 4.985, 22.701], [5.442, 2.156, 12.632], [10.76, 1.416, 20.565], [3.416, 1.241, 16.993], [9.524, 8.57, 16.641], [6.712, 1.25, 14.592], [9.642, -0.067, 14.941], [2.325, 4.914, 20.33], [3.972, 7.499, 16.428], [4.133, 1.048, 14.362], [1.501, 1.589, 13.01], [4.799, 2.646, 18.471], [4.01, 1.267, 18.383], [7.124, 8.432, 18.016], [0.034, 2.19, 12.821], [4.669, 6.931, 13.103], [9.766, 1.171, 11.924], [10.307, 4.602, 16.873], [5.2, 3.258, 14.908], [9.799, 2.558, 14.034], [10.396, 9.292, 15.644], [0.779, 3.435, 16.8], [5.383, 1.876, 14.199], [2.128, 1.073, 15.394], [3.796, 6.357, 17.445], [3.29, 4.705, 14.586], [10.566, 2.063, 16.561]]}, "notes_on_the_results": {"note": "This is one small cell. Its step scatters from cell to cell by 0.6 to 1.2 V, depending on the layer, so only the mean of many is a prediction. A state's shares are as the DFT code divides it among the atoms, and another division would give other shares. In 26 of the 114 cells in the mean, cutting 3 bonds or fewer would part the two films. The other 88 have a mean shift of −0.44 ± 0.13 V."}, "run_times": ["melt and quench of 2 cells with the learned potential PET-MAD, 64 runs (170 atoms): 2,610 to 5,539 s each on 4 vCPUs (AMD EPYC, Intel Xeon).", "r²SCAN relaxation, 128 runs (170 atoms): 126 to 662 s each on 16 vCPUs (AMD EPYC, Intel Xeon).", "HSE06 single point, 3 runs (170 atoms): 481 to 887 s each on 16 vCPUs (AMD EPYC, Intel Xeon)."]}